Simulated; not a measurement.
{"formula": "Sc6MnAl2", "space_group": "P-62m", "property": "optical response and colour of a metal", "method": {"name": "r²SCAN", "program": "dft", "known_error": "In our tests on 21 metals, its reflectance near 633 nm missed the measured one by 4 percentage points in the median, but by 19 to 28 in copper, TiN and AuAl₂, and in an earlier test by 38 in VN."}, "notes": ["The spectrum is that of independent particles, without local fields or spin–orbit coupling. The free electrons' damping isn't calculated, but taken as 0.1 eV. The transitions between bands are smeared by 0.1 eV, and their lifetimes, which would smooth peaks and dips, are left out.", "A reflectance is a flat surface's at normal incidence, and the colour is that of its mirror reflection in daylight. They and ε are means over polarisations. The film is free-standing and has that mean ε, and the sunlight is AM1.5G. The sphere is far smaller than the wavelength, and a value for a range is a mean over photon energy.", "These are the figures of the magnetic order that is given, and can change much with that order. The plasma energy and colour can be far off if the moments are false.", "The lowest plasmon is taken as the first energy at which ε₁ rises through zero with an ε₂ under 2, or under 5 if that zero is sharp. The strongest peak of energy loss can lie far higher. Over 8 eV ε₁ often grazes zero, so the plasmon can be many eV wide, and another zero could have counted. Its energy hasn't been tested against measurement.", "The remaining notes are on the crystal's structure and ground state.", "r²SCAN can give a metal moments that are too large, or that the real one lacks, and can choose the wrong order."], "values": {"unscreened_plasma_energy_of_free_electrons_eV": 2.47, "least_unscreened_plasma_energy_over_polarisations_eV": 1.42, "polarisation_of_plasmon_and_onset": "along c", "lowest_plasmon_eV": 13.61, "interband_onset_eV": null, "reflectance_percent": {"450 nm": 46, "550 nm": 45, "633 nm": 48, "650 nm": 49}, "permittivity_at_633_nm": {"ε1": -0.58, "ε2": 13}, "interband_ε2": {"0.5 eV": 44, "0.75 eV": 39, "1 eV": 35, "1.25 eV": 26, "1.5 eV": 21, "2 eV": 13, "3 eV": 10, "5 eV": 5.1}, "plasmonic_quality_−ε1/ε2_at_633_nm": 0.04, "colour_CIELAB": {"L*": 74, "a*": 1, "b*": 0, "C*": 1}, "sunlight_absorbed_by_an_opaque_piece_percent": 46, "daylight_through_a_10_nm_film_percent": 34, "width_of_hyperbolic_range_eV": 0.0, "absorption_of_a_small_sphere_in_water_um2_per_um3": {"400 to 700 nm": 21, "700 to 1350 nm": 6.4}, "mean_interband_ε2_from_800_to_2500_nm": 33}, "structure": {"cell": {"a": 8.118, "c": 3.419}, "sites": [["Sc", "3f", 0.385, 0, 0], ["Sc", "3g", 0.7307, 0, 0.5], ["Mn", "1a", 0, 0, 0], ["Al", "2d", "1/3", "2/3", 0.5]], "relaxed_in": "r²SCAN", "starting_structure": "a calculated one from the Alexandria database"}, "ground_state": {"method": "r²SCAN", "program": "dft", "energy_above_hull_meV_per_atom": 57, "magnetic_order": "ferromagnetic"}, "notes_on_the_results": {"notes": ["The free electrons' plasma energy is 2.47 eV (1.4 across c and 3.8 along c). The plasmon is given for light polarised along c, where the crystal conducts best. That polarisation's ε₁ first rises through zero at 3.85 eV, but with an ε₂ of 6.4 that is too damped to count as a plasmon. The lowest zero that is sharp, or has little loss, is the plasmon at 13.61 eV.", "Up to 8 eV, the mean ε₂ of the transitions between bands has a local peak of 7.1 at 6.7 eV. For light polarised along c, the ε₂ of the transitions between bands is already over 1 at 0.3 eV, the lowest energy that is looked at, so no onset is given. A clear window, in which it stays under 1 just above the plasmon, is looked for only where the plasmon lies under 5 eV.", "At 633 nm, by axis, ε is 1.0 + 14i across c and −3.8 + 12i along c. Depending on the polarisation, it reflects 46% across c and 53% along c, a contrast of 7 points.", "Between 0.5 and 5 eV, a small sphere of it in water absorbs with its most prominent peak at 4.96 eV, where its cross-section for each volume is 84 μm² per μm³ and ε is −0.86 + 4.8i for the polarisation that absorbs most. The sphere's plasmon needs ε₁ near −3.5 and a small ε₂.", "From 0.34 eV to 1.22 eV, ε₁ is negative for one polarisation and positive for another, and that is the widest of several such stretches. But to count as hyperbolic it has to be larger in size than ε₂ in both, and no such range is 0.05 eV wide. Within that stretch it comes nearest at 0.60 eV, where ε is 11 + 46i across c and −18 + 44i along c."]}, "run_times": {"this_property": ["r²SCAN single point with independent-particle optics (9 atoms, 540 k-points, 137 bands, k·p interpolation between the k-points, spin-polarised): 4.0 min on 4 vCPUs (AMD EPYC)."]}}